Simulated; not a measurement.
{"property": "capture of carriers at a defect's level", "host": "bixbyite In₂O₃", "formula": "In2O3", "space_group": "Ia-3", "defect": "C on a site of O", "symbol": "C_O", "level": "(+5/+4)", "method": "Every value is calculated by DFT, and not measured, in our plane-wave PAW DFT code. Each is under its method's name: the screened hybrid HSE06; DD-r²SCAN, which is r²SCAN with a share of 1/ε∞ = 0.232 of unscreened exact exchange; the middle-range hybrid HISS; or plain r²SCAN, whose gap is too narrow. The cell has 160 sites, on r²SCAN's lattice, with one mean-value k-point and smooth cutoffs centred on 510 eV (HSE06 and HISS) and 540 eV (DD-r²SCAN and r²SCAN). Each charge's start came from a search of many sites, shapes and spins in r²SCAN and HSE06, on an earlier build, or from further HSE06 relaxations that bettered it. HSE06 relaxed those starts. To find two states that a downhill path joins, one charge's structure is then given the other charge and relaxed. Each method relaxed both states at those spins, and followed each along the line through the minima, with closed shells kept unpolarised. Lower electronic states were searched for at both minima's structures, and not at the other points. The points take a looser SCF tolerance than the default, which moved a test's energy by under 0.2 meV. Where the carrier leaves its orbital on the defect, the difference of the two curves is extended as a straight line. Levels have Kumagai and Oba's correction (Phys. Rev. B 89, 195205), and count from that method's own band edges. The ions beyond the cell are added, as a second vibration that a point charge displaces, to the relaxation energies, Huang–Rhys factors, light, barriers and cross-sections. Cross-sections follow Alkauskas, Yan and Van de Walle (Phys. Rev. B 90, 075202), on each method's anharmonic curves. All take HSE06's electron–phonon coupling with the bands within 26 meV of the edge, uncorrected for the cell's charge, and a point charge's Sommerfeld factor at HSE06's harmonic mean mass. That analysis is by our own code. There is no spin–orbit coupling, dispersion term, vibrational entropy or narrowing of the gap by vibrations.", "lab_check": {"result": "This kind missed most of the marks that were set before it was compared with measurements. Only its levels passed. The figures are HSE06's, mostly for Si, Ge and GaN, and no gate oxide or silicon nitride was checked.", "levels": "Passed in HSE06 and DD-r²SCAN, and missed in the other two. 55 of 57 were found, and missed by 0.13 eV on average (10% of the gap), and by up to 0.67. DD-r²SCAN's missed by 0.13, HISS's by 0.18 and r²SCAN's by 0.28. Differences within a host missed by 0.14 eV, which is 90% of their mean size, though those over 0.2 eV had the right sign in 93% of pairs. The only three in oxides (Ga₂O₃ and ZnO) were all about 0.4 eV too shallow (34 to 71% of their depth). HSE06's gaps of GaN and AlN are 8% too narrow, and the other hybrids' 5 to 16% too wide. Oxides' gaps may be further off.", "relaxation_energies": "Missed. 20 were too large by 0.17 eV on average (53% of the measured mean), as an offset and not a factor, and the other hybrids' were larger still. In GaN about 0.07 eV of that comes from how the measured ones are defined. Changes within a host were good to 28%, and those over 0.1 eV had the right sign in 96% of pairs. Ten phonon energies were 37% too low, largely as they leave out the ions beyond the cell.", "light": "Missed. All 16 energies were too low, by 0.45 eV on average (17%; DD-r²SCAN's missed by 12% and HISS's by 11%) and by up to 1.3 in ZnO, though changes over 0.2 eV within a host all had the right sign. Ten widths in GaN were within 11% on average, but their order was unreliable.", "cross_sections": "Missed badly. 30 of 44 got a value. The 16 that release under three times their relaxation energy were off by a median factor of 10, and by up to 10⁵. The other 14 were off by a median factor of about 6,000, and by up to 10¹⁰ or more, nearly all too low, as were all 7 at attractive centres.", "barriers": "Missed. The cross-sections' own had a value for only 11, which missed by 0.02 eV on average, or as much as their size. Of the 16 classical barriers on the curves, 8 were under 0.1 eV, and the rest were 0.12 to 2.3 eV. So a high barrier or a small cross-section here doesn't show that the real capture is slow."}, "known_error": "A random sample, of 69 levels of 25 defects, was repeated in HSE06 in a cell about twice as large, at one k-point. In gaps over 2 eV the levels moved by 0.3% of the gap on average, the relaxation energies by 1.5% of their mean and the barriers by 5% of theirs. In narrower gaps those were 1.3%, 7% and 27%, the last mostly in a few cases. Cross-sections typically moved under twofold, but at worst by over 10⁵ (in Ge). By the later, fuller set of those repeats, about one in nine distances between the minima, and one in seven Huang–Rhys factors, moved by 10% or more. Searching 26 crossings in all coordinates changed their barriers by about 20% of their mean, and lowered 5 by over 0.1 eV. In a small cell, VASP's HSE06 repeated 172 sums of the two relaxation energies to 0.3% of their mean in the wider gaps, and to 0.5% in the narrower. In one more it ended in another electronic state, and was 55% higher. A barrier that rests on an extended curve is rough. Searching 61 defects again, with three times the random moves, found a lower state at 7 of their 183 stable charges (4%).", "definitions": "Q is the mass-weighted distance along the straight line from the higher charge's minimum (x = 0) to the lower's (x = 1). A charge's relaxation energy is its energy at the other's structure above its own minimum. Its phonon energy is from the cell's curvature along Q about that minimum, and its Huang–Rhys factor counts the phonons in its relaxation. A barrier on the curves is the least classical energy at which the two states meet, with the carrier at its band's edge. Tunnelling or a crossing off the line can make a real activation energy far lower, and a repulsive centre's field adds to it. Marcus's is (released − λ)²/4λ, for the mean relaxation energy λ, where the two are within twofold. A capture is inverted if it releases more than the final charge's relaxation energy. Light's energies are vertical ones, between the level and that band's edge. They're given where they lie in the gap and both charges keep the carrier on the defect, and don't show that it glows. A width is at half height, for a Gaussian. It takes one vibration along the line for all those in the cell, and so is narrower than they would give wherever soft and stiff ones both take part. A cross-section is for direct capture by many phonons alone, into one final structure, and is the coefficient over √(3kT/m), with the density-of-states mass. It leaves out capture through excited or hydrogen-like states, other vibrations, Auger capture and light, so a real one can be far larger. The carrier is taken to be in its band, though many oxides trap holes by themselves. A host's atom between the sites, with an empty site beside it, has sometimes just swung aside by about 1 Å, with its bonds whole. A small v is a vacancy.", "notes_with_values_in_HSE06_unless_they_name_another_method": ["In this host HSE06 traps a hole with no defect, about 0.12 eV from its band's edge. So a defect binds one only by as much as its level is deeper than that.", "Some of these results are doubtful; see the notes after them."], "band_gap_eV": {"HSE06": 2.6, "DD-r²SCAN": 3.52, "HISS": 3.55, "r²SCAN": 1.67}, "level_above_valence_band_eV": {"HSE06": 1.46, "DD-r²SCAN": 2.0, "HISS": 2.06, "r²SCAN": 0.67}, "distance_between_the_minima_u½Å": {"HSE06": 4.59, "DD-r²SCAN": 4.15, "HISS": 4.57, "r²SCAN": 4.07}, "longest_move_of_an_atom_Å": {"HSE06": 0.31, "DD-r²SCAN": 0.29, "HISS": 0.33, "r²SCAN": 0.26}, "part_of_each_relaxation_energy_from_ions_beyond_the_cell_eV": 0.22, "states": [{"charge": 5, "net_spin_μB": 1, "structure_in_HSE06": "One C lies between the sites, with 4 O at 1.37 to 1.41 Å. A 4-fold site of O is empty, 2.61 Å from the C. Of the host's other atoms, these have drawn apart: In–O from 2.23 to 2.91 Å, In–O from 2.21 to 3.35 Å and In–O from 2.21 to 3.31 Å.", "relaxation_energy_eV": {"HSE06": 0.79, "DD-r²SCAN": 0.87, "HISS": 1.01, "r²SCAN": 0.61}, "phonon_energy_meV": {"HSE06": 11, "DD-r²SCAN": 15, "HISS": 15, "r²SCAN": 9}, "Huang_Rhys_factor": {"HSE06": 57.0, "DD-r²SCAN": 45.0, "HISS": 54.0, "r²SCAN": 44.0}}, {"charge": 4, "net_spin_μB": 0, "structure_in_HSE06": "One C lies between the sites, with 4 O at 1.37 to 1.42 Å. A 4-fold site of O is empty, 2.70 Å from the C. Of the host's other atoms, these have drawn apart: In–O from 2.21 to 3.37 Å and In–O from 2.21 to 3.37 Å.", "relaxation_is_a_rough_one_from_an_extended_curve_in": "HSE06, DD-r²SCAN, HISS and r²SCAN", "relaxation_energy_eV": {"HSE06": 0.58, "DD-r²SCAN": 0.55, "HISS": 0.64, "r²SCAN": 0.45}, "phonon_energy_meV": {"HSE06": 14, "DD-r²SCAN": 16, "HISS": 17, "r²SCAN": 12}, "Huang_Rhys_factor": {"HSE06": 28.0, "DD-r²SCAN": 24.0, "HISS": 28.0, "r²SCAN": 22.0}}], "electron_capture": {"reaction": "C_O(+5) + e⁻ → C_O(+4)", "centre": "attractive", "energy_released_eV": {"HSE06": 1.14, "DD-r²SCAN": 1.52, "HISS": 1.49, "r²SCAN": 1.0}, "barrier_rests_on_an_extended_curve_in": "HSE06, DD-r²SCAN, HISS and r²SCAN", "barrier_on_the_curves_eV": {"DD-r²SCAN": "0.2 to 0.4, by where the extension begins", "HISS": "0.1 to 0.3, by where the extension begins", "r²SCAN": "0.0 to 0.1, by where the extension begins"}, "Marcus's_barrier_eV": {"HSE06": 0.08, "DD-r²SCAN": 0.23, "HISS": 0.13, "r²SCAN": 0.11}, "absorbed_light_that_frees_the_carrier_eV": {"HSE06": 1.94, "DD-r²SCAN": 2.39, "HISS": 2.5, "r²SCAN": 1.61}, "doubts_on_the_cross_section": "A value over 2.0e-13 cm² passes what s-wave scattering allows at 300 K, so it only shows that the capture is very fast.", "direct_multiphonon_cross_section_at_300_K_cm²": {"HSE06": 2.4e-12}, "in_HSE06": {"coupling_eV_per_u½Å": 0.16, "coupling_taken_at": "C_O(+4)", "Sommerfeld_factor_at_300_K": 36.0, "coefficient_at_300_K_cm³_per_s": 6.1e-05, "cross_section_cm²": {"150 K": 1.6e-12, "450 K": 3.2e-12}, "its_activation_energy_near_300_K_eV": 0.02}}, "hole_capture": {"reaction": "C_O(+4) + h⁺ → C_O(+5)", "centre": "repulsive", "energy_released_eV": {"HSE06": 1.46, "DD-r²SCAN": 2.0, "HISS": 2.06, "r²SCAN": 0.67}, "barrier_on_the_curves_eV": {"r²SCAN": 0.0}, "Marcus's_barrier_eV": {"HSE06": 0.22, "DD-r²SCAN": 0.59, "HISS": 0.46, "r²SCAN": 0.01}, "emitted_light_eV": {"HSE06": 0.67, "DD-r²SCAN": 1.13, "HISS": 1.05, "r²SCAN": 0.06}, "its_width_at_0_K_eV": {"HSE06": 0.4, "DD-r²SCAN": 0.41, "HISS": 0.43}, "doubts_on_the_cross_section": "The coupling along the line is very weak, as it is where symmetry forbids it, so other vibrations, or a band just past the edge, may carry the capture. A point charge overstates the repulsion of so heavy or weakly screened a carrier.", "direct_multiphonon_cross_section_at_300_K_cm²": {"HSE06": "under 1e-24", "DD-r²SCAN": "under 1e-24", "HISS": "under 1e-24"}, "in_HSE06": {"coupling_eV_per_u½Å": 0.0019, "coupling_taken_at": "C_O(+4)", "Sommerfeld_factor_at_300_K": 3.6e-17}}, "agreement_between_methods": {"the_level_lies": {"in the gap's upper half": "HSE06, DD-r²SCAN and HISS", "in the gap's lower half": "r²SCAN"}, "the_electron's_capture_is": {"inverted": "HSE06, DD-r²SCAN, HISS and r²SCAN"}, "the_hole's_capture_is": {"inverted": "HSE06, DD-r²SCAN, HISS and r²SCAN"}, "range_of_λ_among_the_hybrids_as_percent_of_its_mean": 19}, "atoms_in_HSE06": {"orbital_that_takes_the_carrier": "By Löwdin's projections at x = 0.5 and one k-point, which can make like atoms differ, it has 15% on In2 (mostly p), 10% on In1 (mostly p) and 7% on In3 (mostly p), and 15% on the half of the atoms that is furthest from the defect.", "bonds_and_near_distances_that_change_most_Å_from_+5_to_+4": ["In2–O8 2.088 → 2.253", "In2–O1 2.360 → 2.491", "O1–In5 2.354 → 2.231", "In7–O6 2.378 → 2.285", "In6–O3 2.372 → 2.292", "In8–O7 2.333 → 2.256"], "columns": "atom | place at x = 0, in Å from the defect's middle | move to x = 1, in Å | moments at x = 0 and 1, in μB | Bader charges likewise", "nearest_atoms": ["C1 | -0.63 -0.74 -0.86 | -0.04 -0.05 -0.07 | 0.01 0.00 | 2.11 2.10", "O1 | 0.13 0.08 -1.65 | -0.05 -0.09 -0.10 | 0.02 0.00 | -1.28 -1.28", "O2 | -1.38 -1.59 -1.66 | -0.06 -0.07 -0.04 | 0.01 0.00 | -1.26 -1.27", "O3 | -1.48 0.03 -0.06 | -0.04 -0.05 -0.08 | 0.02 0.00 | -1.24 -1.24", "O4 | 0.22 -1.49 -0.03 | -0.04 -0.05 -0.06 | 0.02 0.00 | -1.23 -1.23", "In1 | 2.27 1.77 2.06 | -0.12 -0.03 -0.10 | 0.11 0.00 | 1.79 1.64", "In2 | -0.68 2.01 -0.56 | 0.23 -0.04 0.21 | 0.13 0.00 | 1.79 1.44", "In3 | 2.09 -0.50 -0.60 | -0.05 0.07 0.04 | 0.09 0.00 | 1.85 1.78", "In4 | -0.95 -1.09 1.87 | 0.05 0.06 -0.06 | 0.05 0.00 | 1.90 1.88", "O5 | 3.31 0.32 0.83 | 0.10 0.01 -0.03 | 0.04 0.00 | -1.28 -1.28", "In5 | -0.70 -0.83 -3.65 | 0.00 0.00 -0.02 | 0.01 0.00 | 1.97 1.98", "O6 | 0.61 2.59 3.00 | -0.01 0.06 0.08 | 0.03 0.00 | -1.30 -1.30", "In6 | -3.43 -1.23 -0.51 | 0.00 0.00 0.00 | 0.01 0.00 | 1.95 1.96", "O7 | 0.80 3.01 -1.58 | 0.02 0.04 -0.04 | 0.03 0.00 | -1.28 -1.29", "O8 | -2.02 2.73 -1.98 | 0.07 -0.07 0.11 | 0.00 0.00 | -1.31 -1.31", "In7 | 1.85 3.91 4.54 | 0.00 -0.01 -0.01 | 0.01 0.00 | 1.98 1.98", "In8 | -0.70 4.31 -2.80 | -0.01 -0.05 0.04 | 0.00 0.00 | 1.98 1.98"]}, "curves_in_HSE06": {"columns": "x | Q in u½Å | the cell's energy in eV above its own minimum, of C_O(+5) | of C_O(+4). Brackets mark a point that the curve leaves out, as one charge's electrons are changing their state there or before it, and a dash one that wasn't obtained.", "points": ["-2.04 | -9.35 | 2.616 | (2.991)", "-1.62 | -7.45 | 1.413 | (1.790)", "-1.40 | -6.41 | 0.935 | (1.308)", "-0.59 | -2.70 | 0.092 | (0.398)", "0.00 | 0.00 | 0.000 | (0.205)", "0.25 | 1.15 | 0.022 | (0.145)", "0.50 | 2.29 | 0.110 | 0.082", "0.75 | 3.44 | 0.287 | 0.026", "1.00 | 4.59 | 0.571 | 0.000", "1.61 | 7.40 | 1.775 | 0.268", "1.89 | 8.67 | 2.552 | 0.623", "2.27 | 10.41 | (3.822) | 1.422", "2.65 | 12.14 | – | 2.626"]}, "host_crystal": {"primitive_cell_Å": ["5.0785 5.0785 5.0785", "5.0785 -5.0785 -5.0785", "-5.0785 5.0785 -5.0785"], "supercell_matrix": [[-1, 1, 0], [-1, -1, -2], [-1, -2, -1]], "nearest_image_Å": 14.4, "means_over_directions_in_r²SCAN": {"optical_permittivity": 4.31, "static_permittivity": 10.5, "mean_longitudinal_optical_phonon_meV": 70}, "masses_of_one_band_and_valley_in_HSE06": {"electron": {"density_of_states": 0.22, "harmonic_mean": 0.22}, "hole": {"density_of_states": 5.0, "harmonic_mean": 4.4}}}, "notes_on_the_results": {"notes_with_values_in_HSE06_unless_they_name_another_method": ["In C_O(+5), C has left its site.", "C_O(+5) is never the lowest charge (a negative U), by at least 0.11 eV: +6 and +4 are equal at 1.36 eV from the valence band's edge.", "This C_O(+4) lies 0.22 eV above the lowest that was found at that charge, and so is metastable. The level between the two charges' lowest states is at 1.24 eV from the valence band's edge.", "In C_O(+4), C has left its site.", "The search for starts, in HSE06 or r²SCAN, met a state a little under its own lowest C_O(+4), at this charge or another, in which the host had rearranged further or another defect had formed. That state wasn't taken as a start.", "In HSE06, DD-r²SCAN, HISS and r²SCAN the charge correction of C_O(+5) is large or fits poorly, so the level is less sure."]}, "run_times": ["HSE06 relaxation and search for lower electronic states in our DFT code, 4 runs (160 atoms): 25 to 51 s each on one H100.", "HSE06 in our DFT code: both charges' relaxations, the points of both curves, and the searches for lower electronic states (160 atoms): 205 s on one H100.", "HSE06 relaxation of the perfect supercell, and band edges in the primitive cell, in our DFT code (160 atoms): 18 s on one H200.", "HSE06 electron–phonon couplings with the band edges in our DFT code (160 atoms): 225 s on one H100.", "DD-r²SCAN in our DFT code: both charges' relaxations, the points of both curves, and the searches for lower electronic states (160 atoms): 285 s on one H100.", "DD-r²SCAN relaxation of the perfect supercell, and band edges in the primitive cell, in our DFT code (160 atoms): 17 s on one H100.", "HISS in our DFT code: both charges' relaxations, the points of both curves, and the searches for lower electronic states (160 atoms): 246 s on one H100.", "HISS relaxation of the perfect supercell, and band edges in the primitive cell, in our DFT code (160 atoms): 38 s on one H200.", "r²SCAN in our DFT code: both charges' relaxations, the points of both curves, and the searches for lower electronic states (160 atoms): 1,081 s on 32 vCPUs (AMD EPYC 9755).", "r²SCAN relaxation of the perfect supercell, and band edges in the primitive cell, in our DFT code (160 atoms): 28 s on 32 vCPUs (AMD EPYC)."]}